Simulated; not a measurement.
{"formula": "CaLaPt2In4", "space_group": "Amm2", "property": "plasma frequency and Fermi velocity", "method": {"name": "r²SCAN", "program": "The DFT code and BoltzTraP2 26.3.1", "known_error": "In our tests on 28 metals, its plasma frequencies missed the measured ones by 13% in the median and were mostly too high, most of all in the magnets Fe and FeSn, at 1.7 and 2.6 times the measured."}, "notes": ["BoltzTraP2 interpolated the bands from 1400 irreducible k-points. The sums over the Fermi surface are at 300 K, without spin–orbit coupling. The plasma frequency is Drude's, unscreened. All electrons are taken to have one mean free path λ, which isn't calculated. Correlations that make electrons heavier are left out."], "structure": {"cell": {"a": 7.786, "b": 4.512, "c": 10.598}, "sites": [["Ca", "2a", 0, 0, 0], ["La", "2b", 0.5, 0, 0.1391], ["Pt", "2a", 0, 0, 0.2829], ["Pt", "2b", 0.5, 0, 0.8559], ["In", "4c", 0.1938, 0, 0.7143], ["In", "4c", 0.296, 0, 0.4268]], "relaxed_in": "r²SCAN", "starting_structure": "a calculated one from the Open Quantum Materials Database"}, "values": {"plasma_frequency_eV": 3.74, "rms_fermi_velocity_1e5_m_per_s": 5.09, "resistivity_times_mean_free_path_1e-16_ohm_m2": 19.7, "lowest_plasma_frequency_eV": 3.55, "highest_plasma_frequency_eV": 3.92, "resistivity_times_mean_free_path_along_best_axis_1e-16_ohm_m2": 17.9, "resistivity_times_mean_free_path_along_worst_axis_1e-16_ohm_m2": 21.1}, "ground_state": {"method": "r²SCAN", "program": "dft", "energy_above_hull_meV_per_atom": 1, "magnetic_order": "none"}, "notes_on_the_results": {"notes": ["The plasma frequency is 3.92 eV along a, 3.74 along b and 3.55 along c, with a root mean square of 3.74. On their own k-mesh, these sums have 0.48 states per eV and atom at the Fermi level.", "The resistivity times λ is 17.9 × 10⁻¹⁶ Ω m² along a, 20.5 along c and 21.1 along b, with a harmonic mean of 19.7."]}, "run_times": {"this_property": ["r²SCAN single point with band energies (8 atoms, 240 k-points, bands at 78 k-points): 42 s on 4 vCPUs (AMD EPYC).", "r²SCAN single point with band energies, 6 runs (8 atoms, 240 k-points): from 17 s (bands at 320 k-points) to 48 s (bands at 1,400 k-points) on 16 vCPUs (AMD EPYC), summing to 2.6 min.", "BoltzTraP2, band interpolation and Boltzmann transport, 4 runs (8 atoms, 4 bands): from 4 s (78 irreducible k-points) to 15 s (1,400 irreducible k-points) on 4 vCPUs (AMD EPYC), summing to 31 s.", "Together these used 47 vCPU-minutes."]}}